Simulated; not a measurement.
{"formula": "Sr2YSbO6", "space_group": "Fm-3m", "property": "orbital make-up of the electronic states", "method": {"name": "r²SCAN, with Löwdin's projections of the states", "program": "our DFT code", "known_error": "In our tests on 61 crystals, our DFT code and VASP agreed within 0.05 eV on a centre and 1 point on a share nine times in ten, but another choice of orbitals often changes a share by 10 to 60% of itself, and typically moves a centre by 0.1 eV, or by 0.3 for an early metal's d and 0.7 for a metal's p."}, "notes": ["Our DFT code projects the states on free atoms' orbitals, made orthogonal by Löwdin's method, and our own script averages over energy, so counts and shares are approximate.", "A shell's centre is the mean energy of the middle 80% of its filled states, over all its element's atoms, and its marks are the means around their 10% and 90% points. Its count includes its share of the bonds, so a formally empty shell has one too.", "What a shell has below the lowest energy that is counted, as in the 2s bands of N, O and F, is left out, so its count can be short.", "Energies are from the valence-band top, and states are counted down to −12 eV, or −17 for Sb 5s. A shell may have gaps between its marks, so its centre is a mean and needn't be a level. Weight in a distant band can pull a mark far out, and the centre too.", "The shares of the highest filled and the lowest empty state are means over any states that are degenerate with them. Those within 0.3 eV can differ, since a flatter band nearby can outweigh that state.", "The empty d shell of Sr is projected on for the shares, and not for the counts.", "The d shells of Sr and Y are wide enough to take in part of the neighbours' states, so their weight in the filled states can be too high.", "These states are calculated without spin–orbit coupling, which would split Sb 5p.", "The remaining notes are on the crystal's structure and ground state.", "A real form can lie above another if it is made at high pressure or temperature. DFT can also misrank two forms, as r²SCAN puts rutile above anatase, and hcp Co above bcc.", "The gap in r²SCAN is typically 20 to 30% too narrow, by our tests."], "caution": "Some of these results are doubtful; see the notes after them.", "structure": {"cell": {"a": 8.308}, "sites": [["Sr", "8c", 0.25, 0.25, 0.25], ["Y", "4a", 0, 0, 0], ["Sb", "4b", 0.5, 0.5, 0.5], ["O", "24e", 0.2632, 0, 0]], "relaxed_in": "r²SCAN", "starting_structure": "a calculated one from the Materials Project"}, "values": {"filled_shells": {"Y 4d": {"electrons_per_atom": 1.4, "centre_eV": -2.57, "lower_mark_eV": -4.7, "upper_mark_eV": -1.3}, "Sb 5s": {"electrons_per_atom": 0.6, "centre_eV": -7.25, "lower_mark_eV": -7.8, "upper_mark_eV": -7.0}, "Sb 5p": {"electrons_per_atom": 1.0, "centre_eV": -4.15, "lower_mark_eV": -4.5, "upper_mark_eV": -3.5}, "O 2p": {"electrons_per_atom": 5.1, "centre_eV": -1.84, "lower_mark_eV": -4.3, "upper_mark_eV": -0.5}}, "shares_within_0.3_eV_of_the_valence_band_top_percent": {"O 2p": 97, "Sr 4d": 2, "the rest": 1}, "shares_within_0.3_eV_of_the_conduction_band_bottom_percent": {"O 2p": 12, "Sb 5s": 11, "the rest": 77}, "shares_of_the_highest_filled_state_percent": {"O 2p": 99, "the rest": 1}, "shares_of_the_lowest_empty_state_percent": {"Sb 5s": 10, "O 2p": 9, "the rest": 81}}, "ground_state": {"method": "r²SCAN", "program": "our DFT code", "energy_above_hull_meV_per_atom": 48, "magnetic_order": "none"}, "notes_on_the_results": {"notes": ["The rest of the states lies in shells that aren't named, such as most elements' outer s, or in no orbital, as between the atoms. At the conduction-band bottom it is so large that the named shells are a poor description. Most metals' empty p shells aren't projected on, so their neighbours' counts and shares take in part of that weight.", "The remaining notes are on the crystal's structure and ground state.", "The crystal lies 48 meV per atom above another structure of this formula, one from the Materials Project in space group P2_1/c."]}, "run_times": {"this_property": ["Our DFT code, r²SCAN single point with density of states, 2 runs (10 atoms, 6×6×6 k-mesh, 12×12×12 k-mesh for the density of states): 6 s each on 16 vCPUs (AMD EPYC).", "Of these, the runs added for the analysis of the shells (methods run: r²SCAN) used 96 vCPU-seconds.", "Of these, the runs added for the analysis of the band edges (methods run: r²SCAN) used 96 vCPU-seconds.", "A calculation may also rest on runs that weren't added for it."]}}